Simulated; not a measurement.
{"formula": "AgPSe4", "space_group": "P-1", "property": "band gap under pressure", "method": {"name": "r²SCAN+rVV10, from cells of slightly less and more volume with the shape and atoms relaxed, at 0 K", "program": "dft", "known_error": "In our tests of r²SCAN on nine mostly stiff crystals without moments, the gap's dE/d ln V was on average 1.0 eV from the measured one and its dE/dP 7 meV per GPa, though a soft crystal's error per GPa can be many times that."}, "notes": ["Its molecules, chains or layers are only weakly bound to one another, so the modulus, and any slope per GPa, is rough.", "The remaining notes are on the crystal's structure and ground state.", "r²SCAN+rVV10 puts Cu's and Ag's filled d levels too high, so such a compound's gap is typically 0.6 to 1.1 eV too narrow, and can close."], "caution": "Some of these results are doubtful; see the notes after them.", "structure": {"cell": {"a": 6.022, "b": 7.312, "c": 7.989, "alpha": 83.17, "beta": 97.42, "gamma": 80.21}, "sites": [["Ag", "1a", 0, 0, 0], ["Ag", "1h", 0.5, 0.5, 0.5], ["P", "2i", 0.1923, 0.7221, 0.7357], ["Se", "2i", 0.1236, 0.258, 0.1513], ["Se", "2i", 0.1448, 0.7465, 0.4561], ["Se", "2i", 0.3304, 0.9557, 0.8384], ["Se", "2i", 0.4305, 0.4494, 0.8032]], "relaxed_in": "r²SCAN+rVV10", "starting_structure": "a calculated one from the Alexandria database"}, "values": {"gap_slope_with_pressure_meV_per_GPa": null, "gap_slope_with_log_volume_eV": null, "least_direct_gap_slope_with_log_volume_eV": 1.03, "hydrostatic_bulk_modulus_GPa": 11.4}, "ground_state": {"method": "r²SCAN+rVV10", "program": "dft", "energy_above_hull_meV_per_atom": 83, "band_gap_eV": 0.59, "magnetic_order": "none"}, "notes_on_the_results": {"notes": ["With 2% less and more volume (steps of 0.02 in ln V), and the shape and atoms relaxed, the pressure changes by +0.25 and −0.21 GPa, which is a bulk modulus of 11.4 GPa. Each 1% of volume changes a by 0.23%, b by 0.40% and c by 0.39%, and the angles too.", "The r²SCAN+rVV10 gap changes by +3 meV when squeezed and by −12 meV when stretched. Those make no single slope, as the top of the valence bands moves to another k-point when stretched. The squeezed side alone gives a dE/d ln V of −0.14 eV and the stretched side −0.62, and neither counts as a result.", "The least direct gap changes by −21 meV when squeezed and by +20 meV when stretched, so its dE/d ln V is 1.03 eV and its dE/dP is −90.6 meV per GPa.", "The remaining notes are on the crystal's structure and ground state.", "The crystal's relaxation moved far from the starting structure."]}, "run_times": {"this_property": ["r²SCAN+rVV10 relaxation in a fixed cell, 11 runs (12 atoms, 120 k-points): from 12 s (1 step) to 1.8 min (6 steps) on 16 vCPUs, summing to 6.9 min.", "r²SCAN+rVV10 single point with band energies, 3 runs (12 atoms, 72 k-points, bands at 81 k-points): 14 to 18 s each on 16 vCPUs (AMD EPYC), summing to 50 s.", "Together these used 2.1 vCPU-hours."]}}